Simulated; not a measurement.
{"formula": "Sc6Cu2Sn", "space_group": "Immm", "property": "magnetic ground state among collinear orders", "method": {"name": "r²SCAN", "program": "dft", "known_error": "On metals with no moment on V to Ni or in an f shell in our tests, it told rightly whether a magnet has a net moment or is an antiferromagnet in 4 of 7, gave moments to 7 of 18 that have no magnetic order, and made weak magnets' moments several times too large. Its competing phases and elements may have used any of our builds. Put on one zero, their energies agreed within 0.13 meV per atom in nine of ten, but about one magnetic run in fifty ended in another state."}, "notes": ["The moments are spins alone, and a site's is that within a sphere whose radius is about 0.4 of its atom's shortest bond.", "A label such as Sc1 counts that element's sites, in the structure's order.", "The values with spin–orbit coupling rest on a further run, with no atom moved and the spins started along c. All the others leave it out."], "caution": "Some of these results are doubtful; see the notes after them.", "structure": {"cell": {"a": 8.864, "b": 9.052, "c": 9.535}, "sites": [["Sc", "8l", 0, 0.2902, 0.2339], ["Sc", "8m", 0.2008, 0, 0.1808], ["Sc", "8n", 0.287, 0.3129, 0], ["Cu", "4g", 0, 0.1432, 0], ["Cu", "4i", 0, 0, 0.3758], ["Sn", "2b", 0, 0.5, 0.5], ["Sn", "2d", 0.5, 0, 0.5]], "relaxed_in": "r²SCAN", "starting_structure": "a calculated one from the Alexandria database"}, "values": {"magnetic_order": "ferromagnetic", "kind_of_order_is_decided_in_this_method": false, "net_moment_μB_per_formula_unit": 0.34, "magnetisation_T": 0.02, "site_moments_μB": {"Sc1": 0.05, "Sc2": 0.04}, "spin_polarisation_at_fermi_level_percent": -6, "with_spin_orbit": {"net_spin_moment_μB_per_formula_unit": 0.29}, "without_it_on_the_same_k_points": {"net_spin_moment_μB_per_formula_unit": 0.29}, "list_of_orders": [{"order": "parallel spins", "energy_meV_per_magnetic_atom": 0}, {"order": "no moments", "energy_meV_per_magnetic_atom": 0.9}]}, "ground_state": {"method": "r²SCAN", "program": "dft", "energy_above_hull_meV_per_atom": 48}, "notes_on_the_results": {"notes": ["By their coarse meshes of k-points, the list's energies can be several meV off.", "The polarisation is averaged over about 0.1 eV, and is negative since it favours the minority spin.", "The magnetic order is undecided, since the lowest states are too close to rank with confidence. One of them has no moments, and the values are for another. DFT often gives a metal weak moments that the real one lacks, so this one's may not be real.", "This is the lowest state found from eight collinear starts. The list's distances and energies, per magnetic atom, are from rougher runs with fewer k-points, on the structure relaxed from parallel spins. With the full k-points, and relaxed only where that promised a gain, the best other state lies 0.6 meV per magnetic atom higher. The atoms that count as magnetic here are 2/3 of the Sc."]}}